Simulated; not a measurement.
{"formula": "MgCu5", "space_group": "C2/m", "property": "optical response and colour of a metal", "method": {"name": "r²SCAN", "program": "dft", "known_error": "In our tests on 21 metals, its reflectance near 633 nm missed the measured one by 4 percentage points in the median, but by 19 to 28 in copper, TiN and AuAl₂, and in an earlier test by 38 in VN."}, "notes": ["The spectrum is that of independent particles, without local fields or spin–orbit coupling. The free electrons' damping isn't calculated, but taken as 0.1 eV. The transitions between bands are smeared by 0.1 eV, and their lifetimes, which would smooth peaks and dips, are left out.", "A reflectance is a flat surface's at normal incidence, and the colour is that of its mirror reflection in daylight. They and ε are means over polarisations. The film is free-standing and has that mean ε, and the sunlight is AM1.5G. The sphere is far smaller than the wavelength, and a value for a range is a mean over photon energy. The dip is the lowest clear local minimum from 390 to 750 nm, and its place is only rough.", "r²SCAN puts the filled d bands of Cu too high, so any transitions from them begin too low, in a true metal by some tenths of an eV.", "The lowest plasmon is taken as the first energy at which ε₁ rises through zero with an ε₂ under 2, or under 5 if that zero is sharp. The strongest peak of energy loss can lie far higher. Over 8 eV ε₁ often grazes zero, so the plasmon can be many eV wide, and another zero could have counted. Its energy hasn't been tested against measurement."], "values": {"unscreened_plasma_energy_of_free_electrons_eV": 8.12, "least_unscreened_plasma_energy_over_polarisations_eV": 7.72, "polarisation_of_plasmon_and_onset": "in the direction in which the crystal conducts best", "lowest_plasmon_eV": 10.43, "interband_onset_eV": null, "reflectance_percent": {"450 nm": 50, "550 nm": 67, "633 nm": 84, "650 nm": 87}, "permittivity_at_633_nm": {"ε1": -12, "ε2": 4.2}, "dip_in_reflectance": {"wavelength_nm": 400, "reflectance_percent": 43}, "interband_ε2": {"0.5 eV": 67, "0.75 eV": 17, "1 eV": 7.8, "1.25 eV": 4.9, "1.5 eV": 3.4, "2 eV": 3.7, "3 eV": 7.0, "5 eV": 5.9}, "plasmonic_quality_−ε1/ε2_at_633_nm": 2.9, "colour_CIELAB": {"L*": 87, "a*": 4, "b*": 16, "C*": 17}, "sunlight_absorbed_by_an_opaque_piece_percent": 19, "daylight_through_a_10_nm_film_percent": 48, "width_of_hyperbolic_range_eV": 0.0, "absorption_of_a_small_sphere_in_water_um2_per_um3": {"400 to 700 nm": 30, "700 to 1350 nm": 0.96}, "mean_interband_ε2_from_800_to_2500_nm": 14}, "structure": {"cell": {"a": 8.223, "b": 3.679, "c": 5.199, "beta": 108.82}, "sites": [["Mg", "2a", 0, 0, 0], ["Cu", "2c", 0, 0, 0.5], ["Cu", "4i", 0.3258, 0, 0.6573], ["Cu", "4i", 0.3356, 0, 0.178]], "relaxed_in": "r²SCAN", "starting_structure": "a calculated one from the Alexandria database"}, "ground_state": {"method": "r²SCAN", "program": "dft", "energy_above_hull_meV_per_atom": 50, "magnetic_order": "none"}, "notes_on_the_results": {"notes": ["The free electrons' plasma energy is 8.12 eV (8.6 at 7° from a, 8.1 along b and 7.7 nearly perpendicular to the ab plane). The plasmon is given for light polarised in the direction in which the crystal conducts best. With the transitions between bands, the lowest plasmon lies at 10.43 eV, where that polarisation's ε₁ rises through zero and ε₂, with the free electrons' part, is 1.5.", "Up to 8 eV, the mean ε₂ of the transitions between bands has a local peak of 8.6 at 3.4 eV. For light polarised in the direction in which the crystal conducts best, the ε₂ of the transitions between bands is already over 1 at 0.3 eV, the lowest energy that is looked at, so no onset is given. A clear window, in which it stays under 1 just above the plasmon, is looked for only where the plasmon lies under 5 eV.", "At 633 nm, depending on the polarisation, the reflectance runs from 83 to 87%, a contrast of 4 points.", "The absorption of a small sphere of it in water has no strong, clear peak between 0.5 and 5 eV, but rises to 90 μm² per μm³ by 5 eV. The sphere's plasmon needs ε₁ near −3.5 and a small ε₂."]}, "run_times": {"this_property": ["r²SCAN single point with independent-particle optics (6 atoms, 972 k-points, 80 bands, k·p interpolation between the k-points): 2.7 min on 4 vCPUs (AMD EPYC)."]}}